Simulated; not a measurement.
{"formula": "Cu3Si", "space_group": "I4/mmm", "property": "Bader charges", "method": {"name": "r²SCAN, with Bader's analysis of the density", "program": "our DFT code", "known_error": "In our tests on over 100 crystals, our DFT code's and VASP's mean charges of an element differed by 0.01 e in the median, and by about 0.3 e at most, in perchlorates, where our DFT code's match a calculation with all the electrons."}, "notes": ["A Bader charge is not an oxidation state: in a salt it's usually smaller, and in an alloy it also counts how the atoms share the space.", "Our own script averages the atoms' charges, and gives any maximum of the density on a bond between two like atoms of a non-metal or metalloid to those atoms.", "Electrons between the atoms, as in an electride, count as an atom's unless the density has a maximum there."], "caution": "The crystal's structure or ground state is in some doubt; see the notes after the results.", "structure": {"cell": {"a": 3.594, "c": 7.176}, "sites": [["Cu", "2a", 0, 0, 0], ["Cu", "4d", 0, 0.5, 0.25], ["Si", "2b", 0, 0, 0.5]], "relaxed_in": "r²SCAN", "starting_structure": "a calculated one from the Alexandria database"}, "values": {"mean_charges_e": {"Cu": -0.01, "Si": 0.03}, "mean_basin_volumes_Å3": {"Cu": 11.0, "Si": 13.3}}, "ground_state": {"method": "r²SCAN", "program": "our DFT code", "energy_above_hull_meV_per_atom": 35, "magnetic_order": "none"}, "notes_on_the_results": {"notes": ["The remaining notes are on the crystal's structure and ground state.", "Another structure of this formula, one built by analogy in space group Pmmn, lies 22 meV per atom below the crystal."]}, "run_times": {"this_property": ["Our DFT code, r²SCAN single point with Bader charges (4 atoms, 4,800 k-points): 29 s on 4 vCPUs (Intel Xeon)."]}}